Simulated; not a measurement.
{"reaction": "SnMe3Cl → SnMe3 + Cl", "what": "Loss of Cl from chlorotrimethyltin as a radical, in the gas", "ligands": {"Me": "methyl"}, "about": "Each species is calculated as one uncharged molecule in vacuum, in its lowest form found, whatever its form in a real solid, liquid or vapour. Molecules are chosen to fill series, and some have never been made.", "series": ["Loss of Cl from MMe3Cl as a radical, in the gas", "Loss of X from SnMe3X as a radical, in the gas", "Loss of Cl from SnClZ3 as a radical, in the gas", "Loss of Cl from SnClₙMe₄₋ₙ as a radical, in the gas"], "method": {"program": "The DFT code, in Gaussian basis sets, with all electrons and scalar relativity (X2C).", "structures": "Shapes, conformers and spins were searched with the learned potential OrbMol-v2. The lowest few of each spin were then relaxed in PBE0-D3(BJ), which also gave the harmonic vibrations. That used x2c-TZVPPall on C and H, and the energies' basis on other atoms.", "energies": "Single points on those structures, each with a search for lower electronic states, in x2c-TZVPPall (quadruple zeta from K on) with added diffuse functions, and with no counterpoise correction. Open shells are unrestricted, and so is a singlet where that lowers it. Each species has the spin that is lowest in ωB97M-V, which is the main method. ωB97M(2) is a double hybrid.", "CCSD(T)": "On restricted Hartree–Fock orbitals, in x2c-TZVPPall, plus MP2's change on going to x2c-QZVPPall with added diffuse functions. Hf to Hg instead have cc-pwCVTZ-PP and cc-pwCVQZ-PP, with core potentials. The valence is correlated, with any shells just under it, and the rest is frozen. It isn't extrapolated to a complete basis.", "thermal_terms": "An ideal gas at 1 bar, of rigid rotors with PBE0-D3(BJ)'s unscaled harmonic vibrations. The entropy of modes under about 100 cm⁻¹ is damped by Grimme's formula. Only one conformer counts, so entropies and free energies of floppy molecules are rough. All the methods share these terms, and the spin–orbit shift.", "charges_and_bond_orders": "Intrinsic charges and spin populations come from the DFT code's own form of intrinsic atomic orbitals, and bond orders are Wiberg–Mayer indices in similar orbitals.", "spin_orbit_coupling": "Its shift is that of self-consistent two-component PBE0, in a triple-zeta basis with spin–orbit core potentials on heavy atoms. A light degenerate radical has its first-order lowering instead, and a free F, Cl or Br atom has its hydride's shift plus that lowering (an atom's from the DFT code's built-in PBE atom)."}, "check_against_measurements": "On 36 measured main-group bond enthalpies (nearly all to H, halogens or alkyls, and none of them to Ga or In), ωB97M-V is off by a mean of 10 kJ/mol (3.1%), and passes the marks that were set beforehand. Its changes between like molecules are 18% off, and 40 of the 40 clear ones have the right sign. The other methods' mean errors are PBE0-D3(BJ) 4.7% on 39, r²SCAN-D4 5.4% on 39, ωB97M(2) 3.3%, CCSD(T) 3.3% on 38. Cases that the two ωB97M functionals were probably fitted to don't count for those.", "check_of_the_search": "Of 139 random reactions that were searched again, with 2.5 times the effort and other random starts, 0 of 263 species and 2 of 32 saddles came out over 4 kJ/mol lower. The largest fall in a barrier was 41 kJ/mol (13%). The reaction enthalpies moved by a mean of 0.1 kJ/mol (0.04%). That leaves out 1 whose repeat hadn't ended.", "products_less_reactants": {"enthalpy_at_298_K_kJ_per_mol": {"ωB97M-V": 417.6, "PBE0-D3(BJ)": 412.3, "r²SCAN-D4": 411.3, "ωB97M(2)": 417.3, "CCSD(T)": 411.5}, "agreement": "The 5 values agree on its sign. They span 6 kJ/mol, or 2% of ωB97M-V's.", "its_parts_kJ_per_mol": {"ωB97M-V electronic energy": 426.0, "spin–orbit shift": -4.0, "PBE0-D3(BJ) zero-point energy": -6.4, "heating to 298 K": 2.0}, "PBE0-D3(BJ)_entropy_at_298_K_J_per_mol_K": 133, "ωB97M-V_Gibbs_energy_at_1_bar_kJ_per_mol": {"298 K": 378, "500 K": 350, "700 K": 322}, "D3(BJ)_dispersion's_part_of_PBE0's_value_kJ_per_mol": 6.2}, "the_broken_bond_in_PBE0-D3(BJ)": {"ligand": "Cl", "distances_Å": {"Sn–Cl": 2.362}, "bond_order": 0.78, "relaxed_force_constant_N_per_m": 195, "ligand's_intrinsic_charge_e": -0.45, "ligand's_Bader_charge_e": -0.64, "electronic_energy_to_part_the_unrelaxed_fragments_kJ_per_mol": 429, "their_relaxation_afterwards_kJ_per_mol": {"the rest": -9, "the ligand": 0}}, "ceilings_on_the_rate": {"method": "A rough ceiling, as no path was searched: the equilibrium constant, times the rate at which the two products would rejoin if every collision of hard spheres 5 Å across did so, and at most kT/h. A barrier to rejoining, a change of spin or the need to line up makes the real rate lower, perhaps by powers of ten. It's the forward rate alone, in the high-pressure limit, so a small molecule at a reactor's pressure can be far slower, and a surface far faster. The rates aren't checked against measurements, and an error of 10 kJ/mol changes one 8-fold at 300 °C. The methods share their entropies, whose error can be tenfold too, and isn't in the spread.", "200 °C": {"log10_of_the_rate_per_s": {"ωB97M-V": -29.2, "PBE0-D3(BJ)": -28.6, "r²SCAN-D4": -28.5, "ωB97M(2)": -29.2, "CCSD(T)": -28.5}, "spread_across_methods_in_powers_of_ten": 0.7, "in_ωB97M-V": {"set_by": "the products' parting", "ΔH_kJ_per_mol": 418, "log10_of_the_prefactor_of_exp(−ΔH/RT)_per_s": 16.9}}, "300 °C": {"log10_of_the_rate_per_s": {"ωB97M-V": -21.2, "PBE0-D3(BJ)": -20.7, "r²SCAN-D4": -20.6, "ωB97M(2)": -21.2, "CCSD(T)": -20.6}, "spread_across_methods_in_powers_of_ten": 0.6, "in_ωB97M-V": {"set_by": "the products' parting", "ΔH_kJ_per_mol": 418, "log10_of_the_prefactor_of_exp(−ΔH/RT)_per_s": 16.9}}, "400 °C": {"log10_of_the_rate_per_s": {"ωB97M-V": -15.5, "PBE0-D3(BJ)": -15.1, "r²SCAN-D4": -15.0, "ωB97M(2)": -15.5, "CCSD(T)": -15.1}, "spread_across_methods_in_powers_of_ten": 0.5, "in_ωB97M-V": {"set_by": "the products' parting", "ΔH_kJ_per_mol": 418, "log10_of_the_prefactor_of_exp(−ΔH/RT)_per_s": 16.9}}}, "species": [{"species": "SnMe3Cl", "name": "chlorotrimethyltin", "formula": "C3H9ClSn", "spin": "singlet", "starts_relaxed": {"by the learned potential": 16, "by DFT, until clearly higher": 1}, "in_PBE0-D3(BJ)": {"bonds_to_the_centre": [{"ligand": "Me", "count": 3, "distances_Å": {"Sn–C": 2.134}, "bond_order": 0.87, "relaxed_force_constant_N_per_m": 219, "ligand's_intrinsic_charge_e": -0.27}, {"ligand": "Cl", "count": 1, "distances_Å": {"Sn–Cl": 2.362}, "bond_order": 0.78, "relaxed_force_constant_N_per_m": 195, "ligand's_intrinsic_charge_e": -0.45}], "angles_degrees": {"C–Sn–C": [114], "C–Sn–Cl": [105]}, "centre's_charge_e": {"intrinsic": 1.25, "Bader": 1.7}, "dipole_moment_D": 3.38, "highest_filled_level_eV": -7.9, "orbital_gap_eV": 7.35, "zero_point_energy_kJ_per_mol": 286.6, "entropy_at_298_K_J_per_mol_K": 405, "strongest_harmonic_infrared_bands_[cm⁻¹,km/mol]": [[349, 52], [546, 53], [725, 22], [792, 165], [3065, 19]], "atoms_Å": "Sn 0.000 0.000 0.000; C -1.823 0.195 -1.092; H -2.668 0.275 -0.407; H -1.962 -0.677 -1.730; H -1.781 1.088 -1.715; C 0.505 1.733 1.140; H 0.535 2.602 0.485; H 1.485 1.597 1.596; H -0.234 1.900 1.924; C 0.150 -1.824 1.098; H -0.579 -1.839 1.909; H -0.036 -2.666 0.433; H 1.152 -1.914 1.515; Cl 1.682 -0.149 -1.652"}}, {"species": "SnMe3", "name": "trimethyltin", "formula": "C3H9Sn", "spin": "doublet", "⟨S²⟩_in_ωB97M-V": 0.752, "starts_relaxed": {"by the learned potential": 16, "by DFT, until clearly higher": 1}, "in_PBE0-D3(BJ)": {"bonds_to_the_centre": [{"ligand": "Me", "count": 3, "distances_Å": {"Sn–C": 2.164}, "bond_order": 0.91, "relaxed_force_constant_N_per_m": 194, "ligand's_intrinsic_charge_e": -0.28}], "angles_degrees": {"C–Sn–C": [108]}, "centre's_charge_e": {"intrinsic": 0.84, "Bader": 1.14}, "centre's_intrinsic_spin_population": 0.81, "dipole_moment_D": 0.38, "highest_filled_level_eV": -5.3, "orbital_gap_eV": 2.93, "zero_point_energy_kJ_per_mol": 280.2, "entropy_at_298_K_J_per_mol_K": 373, "strongest_harmonic_infrared_bands_[cm⁻¹,km/mol]": [[513, 70], [776, 134], [3052, 39], [3145, 23], [3166, 16]], "atoms_Å": "Sn 0.000 0.000 0.000; C 1.465 -0.328 1.559; H 2.473 -0.183 1.174; H 1.284 0.391 2.361; H 1.377 -1.337 1.961; C -1.965 -0.223 0.880; H -2.063 0.494 1.698; H -2.096 -1.230 1.273; H -2.740 -0.026 0.140; C 0.196 2.050 -0.667; H -0.552 2.279 -1.426; H 0.046 2.709 0.191; H 1.188 2.225 -1.080"}}, {"species": "Cl", "name": "chlorine atom", "formula": "Cl", "smiles": "[Cl]", "spin": "doublet", "⟨S²⟩_in_ωB97M-V": 0.752}], "run_times": ["search over shapes, conformers and spins, with the learned potential OrbMol-v2, 2 runs (13 to 14 atoms): 52 to 59 s each on 4 vCPUs (AMD EPYC).", "PBE0-D3(BJ) relaxations and vibrations, in the DFT code (14 atoms): 53 s on 8 vCPUs (AMD EPYC).", "single points in four functionals, with PBE0's charges and bond orders, in the DFT code (14 atoms): 64 s on 8 vCPUs (AMD EPYC).", "PBE0-D3(BJ) relaxations and vibrations, in the DFT code, 2 runs (1 to 13 atoms): 5 to 248 s each on 4 vCPUs (AMD EPYC, Intel Xeon).", "single points in four functionals, with PBE0's charges and bond orders, in the DFT code, 2 runs (1 to 13 atoms): 7 to 102 s each on 4 vCPUs (AMD EPYC, Intel Xeon).", "PBE0 single points without and with spin–orbit coupling, in the DFT code, 3 runs (2 to 14 atoms): 3 to 35 s each on 4 vCPUs (AMD EPYC).", "CCSD(T) in a triple-zeta basis, and MP2 in a quadruple-zeta one, in the DFT code, 2 runs (13 to 14 atoms): 43 to 183 s each on 16 vCPUs (AMD EPYC).", "CCSD(T) in a triple-zeta basis, and MP2 in a quadruple-zeta one, in the DFT code (1 atoms): 4 s on 4 vCPUs (AMD EPYC).", "PBE0-D3(BJ) single points of the two unrelaxed fragments, in the DFT code (13 atoms): 4 s on 4 vCPUs (AMD EPYC)."]}